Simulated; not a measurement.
{"formula": "MgSnN2", "space_group": "I-42d", "property": "lattice thermal conductivity", "of": {"temperature_K": 300}, "method": {"name": "the phonons' Boltzmann equation with three-phonon, four-phonon and isotope scattering, and wave-like tunnelling between branches, on forces from r²SCAN", "program": "The DFT code, phono3py 4.13 and FourPhonon 1.3, with our own scripts for the force constants", "known_error": "In our test of r²SCAN near 300 K on 44 crystals that are bonded in three dimensions, it lay typically 13% above single crystals' measured values and 50% above polycrystals', and one in ten was off by a factor of 2."}, "notes": ["The crystal is taken as perfectly ordered, and any mixing of its elements on one kind of site, as in a solid solution, would usually lower the conductivity, and greatly if their masses differ widely.", "The conductivity is a mean over directions, for the perfect lattice as it is at 0 K, whether or not that survives to this temperature.", "The force constants were fitted to the forces in 140 randomly displaced supercells, with Born charges found by perturbation theory with r²SCAN.", "The strongest bonds set the cubic forces' share, which says little of a loosely held atom.", "The carriers' medians are weighted by the heat that each mode carries, and that of the free path needn't be the product of the other two. These medians follow whichever modes still carry the heat, so more scattering can raise them.", "Branches are counted from the lowest at each wavevector.", "The phonons' mesh has 1,210 wavevectors, and a listed mode's share of the heat is that of all its equivalent wavevectors together. The modes nearest Γ also stand for the longer waves that the mesh misses, so their shares, and those of the lowest frequencies, depend on the mesh.", "The grains' walls are taken to scatter every phonon. The values by axis within one grain have the bulk crystal's tunnelling.", "Wavevectors q are in the reciprocal axes of the conventional cell.", "The values leave out spin–orbit coupling.", "The remaining notes are on the crystal's structure and ground state.", "The gap in r²SCAN is typically 20 to 30% too narrow, by our tests."], "structure": {"cell": {"a": 4.83, "c": 9.564}, "sites": [["Mg", "4a", 0, 0, 0], ["Sn", "4b", 0, 0, 0.5], ["N", "8d", 0.254, 0.25, 0.125]], "relaxed_in": "r²SCAN", "starting_structure": "a calculated one from the Open Quantum Materials Database"}, "values": {"conductivity_W_per_m_K": 51, "conductivity_by_axis_W_per_m_K": {"a": 48, "b": 48, "c": 58}, "isotopically_pure_conductivity_W_per_m_K": 57, "conductivity_in_100_nm_grains_W_per_m_K": 16, "conductivity_by_axis_within_one_100_nm_grain_W_per_m_K": {"a": 15, "b": 15, "c": 18}, "frequency_below_which_heat_is_carried_in_100_nm_grains_cm-1": {"50%": 100, "90%": 259}, "percent_of_heat_by_the_lowest_three_branches_in_100_nm_grains": 69, "lattice_thermal_diffusivity_mm2_per_s": 23, "isochoric_heat_capacity_MJ_per_m3_K": 2.17, "heat_carriers": {"median_free_path_nm": 270, "median_speed_km_per_s": 3.9, "median_lifetime_ps": 65, "percent_of_heat_capacity_that_carries_half_the_heat": 0.95}, "frequency_below_which_heat_is_carried_cm-1": {"50%": 69, "90%": 147}, "percent_of_heat_by_frequency_cm-1": {"0 to 25": 5, "25 to 50": 27, "50 to 75": 22, "75 to 100": 23, "100 to 125": 10, "125 to 150": 3, "150 to 175": 3, "175 to 200": 2, "200 to 225": 0, "over 225": 5}, "percent_of_heat_by_branch": {"1": 31, "2": 33, "3": 24, "4": 3, "5": 2, "6": 2, "7 to 24": 5}, "modes_that_carry_the_most_heat": [{"branch": 2, "at": "q = (1/11, 0, 0)", "equivalent_wavevectors": 4, "frequency_cm-1": 27, "speed_km_per_s": 4.2, "lifetime_ps": 580, "percent_of_heat": 4.4}, {"branch": 1, "at": "q = (1/11, 0, 0)", "equivalent_wavevectors": 4, "frequency_cm-1": 25, "speed_km_per_s": 4.0, "lifetime_ps": 620, "percent_of_heat": 4.2}, {"branch": 3, "at": "q = (1/11, 0, 1/5)", "equivalent_wavevectors": 8, "frequency_cm-1": 64, "speed_km_per_s": 6.5, "lifetime_ps": 130, "percent_of_heat": 4.2}, {"branch": 3, "at": "q = (1/11, 0, 0)", "equivalent_wavevectors": 4, "frequency_cm-1": 37, "speed_km_per_s": 5.8, "lifetime_ps": 230, "percent_of_heat": 3.2}, {"branch": 2, "at": "q = (1/11, 0, 1/5)", "equivalent_wavevectors": 8, "frequency_cm-1": 43, "speed_km_per_s": 4.4, "lifetime_ps": 190, "percent_of_heat": 2.8}, {"branch": 2, "at": "q = (0, 0, 1/5)", "equivalent_wavevectors": 2, "frequency_cm-1": 29, "speed_km_per_s": 4.2, "lifetime_ps": 620, "percent_of_heat": 2.6}, {"branch": 1, "at": "q = (0, 0, 1/5)", "equivalent_wavevectors": 2, "frequency_cm-1": 29, "speed_km_per_s": 4.2, "lifetime_ps": 620, "percent_of_heat": 2.6}, {"branch": 3, "at": "q = (0, 0, 1/5)", "equivalent_wavevectors": 2, "frequency_cm-1": 42, "speed_km_per_s": 6.0, "lifetime_ps": 270, "percent_of_heat": 2.4}], "heat_capacity_weighted_anharmonic_linewidth_percent_of_frequency": 0.34, "cubic_forces_at_classical_thermal_displacements_percent_of_harmonic": 16, "four_phonon_percent_of_heat_carrying_phonons_scattering": 3, "tunnelling_percent_of_conductivity": 0}, "ground_state": {"method": "r²SCAN", "program": "dft", "energy_above_hull_meV_per_atom": 21, "magnetic_order": "none"}, "notes_on_the_results": {"notes": ["The conductivity would be 3% higher without four-phonon scattering, and 1% lower in the relaxation-time approximation.", "Our own correction for the longest sound waves, which phono3py's mesh samples poorly, gives 14% of the conductivity.", "By the fitted force constants, the lowest optical mode at Γ is 168 cm⁻¹, moving the atoms mostly perpendicular to c, with 88% of its kinetic energy on Sn; and the lowest mode of the waves that double the cell, at q = (1/2, 0, 1/2), is 94 cm⁻¹, with 87% of its kinetic energy on Sn.", "A separate calculation of its harmonic spectrum, by frozen waves, found no imaginary mode at its own wavevectors.", "The remaining notes are on the crystal's structure and ground state.", "The crystal lies 21 meV per atom above another structure of this formula, one from the Materials Project in space group Pna2_1."]}, "run_times": {"this_property": ["Drawing of randomly displaced supercells: 1 s on 4 vCPUs (Intel Xeon).", "r²SCAN single point, 134 runs: from 11 s (24 atoms, 18 k-points) to 32 s (40 atoms, 12 k-points) on 4 vCPUs (AMD EPYC), summing to 46 min.", "r²SCAN single point, 10 runs: from 10 s (24 atoms, 48 k-points) to 21 s (40 atoms, 36 k-points) on 16 vCPUs (AMD EPYC), summing to 2.2 min.", "r²SCAN DFPT permittivity and Born charges with their ground state (8 atoms, 200 k-points, further k-points of its own for the field's response): 23 s on 16 vCPUs (AMD EPYC).", "phono3py and FourPhonon, phonon Boltzmann transport with three-phonon scattering and randomly sampled four-phonon processes, after a fit of force constants to given forces (8 atoms, 1,210 three-phonon q-points): 3.1 min on 16 vCPUs (AMD EPYC).", "Together these used 4.6 vCPU-hours."]}}